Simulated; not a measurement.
{"formula": "Y2NiIrB2N2", "space_group": "P-4m2", "property": "Bader charges", "method": {"name": "r²SCAN, with Bader's analysis of the density", "program": "our DFT code", "known_error": "In our tests on over 100 crystals, our DFT code's and VASP's mean charges of an element differed by 0.01 e in the median, and by about 0.3 e at most, in perchlorates, where our DFT code's match a calculation with all the electrons."}, "notes": ["A Bader charge is not an oxidation state: in a salt it's usually smaller, and in an alloy it also counts how the atoms share the space.", "Our own script averages the atoms' charges, and gives any maximum of the density on a bond between two like atoms of a non-metal or metalloid to those atoms.", "Electrons between the atoms, as in an electride, count as an atom's unless the density has a maximum there.", "The values leave out spin–orbit coupling."], "structure": {"cell": {"a": 3.569, "c": 7.556}, "sites": [["Y", "2g", 0, 0.5, 0.3372], ["Ni", "1a", 0, 0, 0], ["Ir", "1b", 0.5, 0.5, 0], ["B", "2g", 0, 0.5, 0.8409], ["N", "2g", 0, 0.5, 0.6444]], "relaxed_in": "r²SCAN", "starting_structure": "a calculated one from the Open Quantum Materials Database"}, "values": {"mean_charges_e": {"Y": 1.94, "Ni": -0.07, "Ir": -0.96, "B": 0.7, "N": -2.12}, "mean_basin_volumes_Å3": {"Y": 13.0, "Ni": 11.2, "Ir": 18.1, "B": 5.7, "N": 14.8}}, "ground_state": {"method": "r²SCAN", "program": "our DFT code", "energy_above_hull_meV_per_atom": 0, "magnetic_order": "none"}, "run_times": {"this_property": ["Our DFT code, r²SCAN single point with Bader charges (8 atoms, 968 k-points): 32 s on 4 vCPUs (AMD EPYC)."]}}